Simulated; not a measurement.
{"step": "Al(CH3CH(CH2)CH3)3Cl* → Al(CH3CH(CH2)CH3)2Cl* + CH3CH(CH2)CH3*", "abbreviations": {"CH3CH(CH2)CH3": "isobutyl, C4H9"}, "face": "D0₂₃-ZrAl₃(110)", "about": "Part of a network of reactions for the thermal atomic layer deposition of ZrAl3 on itself. The slab was cut from the crystal at rev-vdW-DF2's lattice (a = 4.007, c = 17.296 Å), and is 8.6 Å thick, with its lowest 57% of atoms held and Al outermost. In rev-vdW-DF2 it had the lowest surface energy of 26 endings of 5 low-index faces that aren't polar, each in its smallest cell, at chemical potentials midway between those of the film's equilibria with its two neighbouring solids. In rev-vdW-DF2's tests of this slab with Cl, CO and an adatom, a finer k-mesh than the energies' moved an energy of adsorption by up to 0.03 eV (1.9%), a wider cell (where the site was the same) by 0.01 eV (0.7%), and more held layers by 0.05 eV (3.6%), where the percentages are of those energies' mean size. The film is taken to be this form of the crystal, though it may grow in another, or be amorphous.", "method": "Plane-wave PAW DFT in our DFT code. rev-vdW-DF2 made the structures and vibrations, from starts that learned potentials proposed, and r²SCAN+rVV10, optB88-vdW and RPBE are single points on those structures. optB88-vdW is close kin to rev-vdW-DF2, so their agreement shows little, and RPBE has no dispersion, so it binds large fragments too weakly. A star marks what is adsorbed. Each fragment is alone in its cell on a clean face, where a film that grows is crowded and rough. Energies are electronic, with no zero-point energy unless they say so. The slab is Al110Zr30, with its lowest 80 atoms held, in a cell of 2.45 nm² by 30 Å, with a dipole correction. Its k-mesh is 2×2 shifted for structures and 2×2 shifted for energies, which are extrapolated from a Gaussian smearing of 0.2 eV. Each energy had a search for lower electronic states. rev-vdW-DF2's also tested for a magnet, and the other methods have spin only where it found one. Wavenumbers are with the slab held still, so by the reduced mass the stretch of a bond to one of its atoms is too low, by up to about half where that atom is much the lighter. Reactants and products are each at their lowest found, and apart, from runs that aren't among those timed here. Atoms count as bonded within 1.22 times the sum of their covalent radii plus 0.1 Å, and hollows of different stacking aren't told apart.", "search": "The learned potential PET-MAD began 36 scans and 80 guesses with the bonds half made, and refined the lowest, which it also tried at 24 other places. Another learned potential climbed from 32 copies of the lowest tops. DFT tried 4 of the lowest paths, and a lower one may exist. Moves between sites and conformers are taken to be faster than the step. One calculator jumped between all these structures, which is the likely cause of any warning on its trajectory's energy.", "known_errors": ["Against 15 barriers of small molecules on Ru, Rh, Ir and NiAl, derived from measurements (three are those of functionals that match molecular beams, one of them RPBE), the mean absolute error was 0.41 eV (46% of the mean size) in rev-vdW-DF2, 0.50 (55%) in r²SCAN+rVV10, 0.35 (39%) in optB88-vdW and 0.16 (18%) in RPBE. On average rev-vdW-DF2 put the 7 from the gas 0.56 eV (77%) too low, the 5 splittings on the surface 0.29 eV (31%) too low and the 3 recombinations 0.28 eV (22%) too high. In rev-vdW-DF2, 29 differences between them of over 0.2 eV (0.87 on average) were 58% off, and 86% had the right sign. So rev-vdW-DF2 missed our pass mark (0.2 eV and 25%, with differences under 50% off and 85% right in sign). RPBE met it. Trends between faces are barely tested. No measured case had a halogen, a precursor or a large ligand, or was on Mo or a silicide.", "In all 26 whole reactions that were checked against tabulated enthalpies (of metal halides, carbonyls and RuO₄), all four methods put the way from the gaseous precursor to the film too far uphill, by a mean 1.6 to 1.9 eV a molecule (47% to 57% of the mean size). Their spread doesn't show this error, and how it's shared among the steps is unknown.", "A random 162 steps were searched again on PET-MAD alone, about three times as hard and from another seed. In rev-vdW-DF2 its top was over 0.1 eV lower (about 14% of a typical barrier) in 24, and that much higher in 11. Only 10 of the lower ones were converged saddles that lead to the products, and those were at most 0.5 eV lower.", "As a test of the program alone, VASP made r²SCAN+rVV10 single points on the same structures for 1099 steps of smaller fragments without spin. Its barriers differed from our DFT code's by a mean 0.004 eV (0.6% of their mean size), and by at most 0.03."], "outcome": "The top is a saddle that was converged on DFT's forces, with a negative curvature along its mode. DFT relaxations from its two sides gave the structures before and after it. Those could stop at 0.05 eV/Å, so either may be a shelf and no true minimum. The Al–C distance is already 2.81 Å in the minimum before this saddle, which is past what counts as a bond. DFT also followed that first stretch, and its top lies 0.11 eV lower in rev-vdW-DF2.", "top_above_the_reactants_eV": {"rev-vdW-DF2": 0.41, "r²SCAN+rVV10": 0.44, "optB88-vdW": 0.46, "RPBE": 0.41, "range": "0.05 eV, 12% of their mean size (0.05 eV without RPBE)"}, "reaction_energy_eV": {"rev-vdW-DF2": -0.57, "r²SCAN+rVV10": -0.62, "optB88-vdW": -0.39, "RPBE": -0.37, "range": "0.25 eV, 51% of their mean size (0.23 eV without RPBE)", "signs": "agree"}, "rates": {"about": "By transition-state theory, at kT/h over the highest in free energy of the top and the two sides, with no tunnelling, diffusion or count of equivalent paths. Where two fragments meet, a constant is per site, and is to be multiplied by both coverages. The adsorbate's atoms vibrate harmonically on a rigid slab, with imaginary modes and those under 50 cm⁻¹ raised to that, which understates the entropy of what is loosely bound.", "°C": [200, 300, 400], "forward": {"rev-vdW-DF2_zero_point_change_to_the_top_eV": -0.03, "rev-vdW-DF2_prefactor_over_the_top_at_300_°C_per_s": "4.4e+13", "log10_rate_constant_per_s": {"rev-vdW-DF2": [9.5, 10.3, 10.8], "r²SCAN+rVV10": [9.2, 10.0, 10.6], "optB88-vdW": [8.9, 9.8, 10.4], "RPBE": [9.5, 10.2, 10.8], "range": [0.6, 0.5, 0.4], "range_without_RPBE": [0.6, 0.5, 0.4]}}, "backward": {"rev-vdW-DF2_zero_point_change_to_the_top_eV": -0.01, "rev-vdW-DF2_prefactor_over_the_top_at_300_°C_per_s": "2.7e+13", "log10_rate_constant_per_s": {"rev-vdW-DF2": [3.1, 4.9, 6.2], "r²SCAN+rVV10": [2.2, 4.2, 5.6], "optB88-vdW": [4.4, 6.0, 7.2], "RPBE": [5.1, 6.6, 7.6], "range": [2.9, 2.4, 2.0], "range_without_RPBE": [2.2, 1.8, 1.6]}}}, "in_rev-vdW-DF2": {"apart": {"Al(CH3CH(CH2)CH3)3Cl*": "C to 1 Al; Cl to 1 Al", "Al(CH3CH(CH2)CH3)2Cl*": "Al to 3 Al and 1 Zr; C to 1 Al; Cl to 1 Al", "CH3CH(CH2)CH3*": "C to 1 Al"}, "along_the_path": {"before": {"eV_against_the_top_on_the_structures_mesh": -0.18, "parting_Al1–C28_Å": 2.81, "bonded": "C to 1 Al; Cl to 1 Al"}, "top": {"eV_against_the_top_on_the_structures_mesh": 0.0, "parting_Al1–C28_Å": 4.77, "bonded": "C to 2 Al"}, "after": {"eV_against_the_top_on_the_structures_mesh": -0.06, "parting_Al1–C28_Å": 4.87, "bonded": "C to 1 Al"}}, "at_the_top": {"bonds_to_the_slab_Å": {"C28–Al(s)": [2.22, 2.25]}, "own_bonds_Å": {"Al1–C2": 1.97, "C2–C5": 1.54, "C5–C7": 1.53, "C5–C11": 1.53, "Al1–C15": 1.97, "C15–C18": 1.54, "C18–C20": 1.53, "C18–C24": 1.53, "C28–C31": 1.55, "C31–C33": 1.53, "C31–C37": 1.53, "Al1–Cl41": 2.15}, "bader_charge_e": -0.97, "bader_charges_e": {"Al1": 2.23, "C2": -0.71, "C5": 0.08, "C7": 0.01, "C11": 0.02, "C15": -0.69, "C18": 0.09, "C20": 0.0, "C24": 0.02, "C28": -0.86, "C31": 0.07, "C33": 0.02, "C37": 0.02, "Cl41": -0.85}, "work_function_eV": {"clean": 4.21, "with_it": 3.74}, "largest_move_of_a_slab_atom_Å": 0.15, "wavenumbers_cm-1": "37i 21 27 36 42 42 46 50 54 59 60 76 79 105 118 127 145 150 195 204 227 242 244 250 260 267 277 305 307 342 365 377 380 397 406 437 488 503 591 623 625 691 789 800 808 898 899 900 930 932 936 940 941 945 971 989 1000 1014 1034 1059 1119 1145 1152 1156 1156 1158 1163 1182 1186 1288 1290 1293 1299 1303 1316 1344 1347 1347 1356 1364 1365 1369 1382 1391 1420 1426 1429 1432 1433 1436 1440 1445 1446 1450 1452 1453 2814 2824 2829 2851 2852 2871 2887 2904 2907 2913 2916 2918 2920 2922 2946 2948 2975 2977 2978 2982 2983 2989 2989 2992 2995 2997 3005", "structure_Å": "Al1 0.00 0.00 4.07; C2 -1.94 0.24 4.24; H3 -2.13 0.54 5.29; H4 -2.37 -0.79 4.17; C5 -2.71 1.19 3.30; H6 -2.48 0.90 2.25; C7 -2.29 2.64 3.50; H8 -2.51 2.97 4.53; H9 -2.85 3.31 2.82; H10 -1.22 2.80 3.31; C11 -4.23 1.05 3.48; H12 -4.57 0.01 3.33; H13 -4.52 1.35 4.50; H14 -4.77 1.69 2.77; C15 1.07 -1.24 5.17; H16 0.37 -1.65 5.92; H17 1.83 -0.67 5.73; C18 1.73 -2.40 4.39; H19 2.09 -3.14 5.13; C20 0.71 -3.09 3.49; H21 -0.18 -3.42 4.05; H22 0.38 -2.40 2.68; H23 1.14 -3.97 2.98; C24 2.95 -1.94 3.58; H25 3.42 -2.79 3.07; H26 3.70 -1.46 4.23; H27 2.66 -1.21 2.81; C28 -3.26 -2.58 1.73; H29 -3.64 -1.58 2.06; H30 -2.22 -2.48 2.10; C31 -4.00 -3.72 2.47; H32 -4.43 -4.41 1.71; C33 -3.04 -4.54 3.33; H34 -2.21 -4.94 2.73; H35 -3.56 -5.40 3.79; H36 -2.63 -3.92 4.14; C37 -5.17 -3.19 3.29; H38 -5.74 -4.01 3.76; H39 -5.88 -2.62 2.66; H40 -4.82 -2.52 4.10; Cl41 1.05 1.22 2.63; Al(s) -2.04 -3.23 -0.01; Al(s) -4.42 -1.77 -0.02"}}, "notes": ["Whatever has over nine atoms other than H is in a wider cell than the rest. Each energy is taken against its own cell's clean slab."], "run_times": ["a search for a fragment's poses with the learned potential PET-MAD (181 atoms): 1,992 s on 16 vCPUs (Intel Xeon).", "a search for a step's saddles with the learned potential PET-MAD (181 atoms): 5,336 s on 16 vCPUs (AMD EPYC).", "rev-vdW-DF2 search for a saddle and its ends in our DFT code, with the learned potential PET-MAD choosing the steps, 4 runs (181 atoms): 1,304 to 7,371 s each on 16 vCPUs (AMD EPYC).", "rev-vdW-DF2 relaxation of a slab in our DFT code (140 atoms): 65 s on 16 vCPUs (AMD EPYC).", "rev-vdW-DF2 single point on a slab in our DFT code, with a search for lower electronic states, 3 runs (140 to 181 atoms): 97 to 773 s each on 16 vCPUs (Intel Xeon).", "r²SCAN+rVV10 single point on a slab in our DFT code, with a search for lower electronic states, 2 runs (140 to 181 atoms): 175 to 488 s each on 16 vCPUs (AMD EPYC, Intel Xeon).", "optB88-vdW single point on a slab in our DFT code, with a search for lower electronic states, 2 runs (140 to 181 atoms): 56 to 61 s each on 16 vCPUs (AMD EPYC).", "RPBE single point on a slab in our DFT code, with a search for lower electronic states, 2 runs (140 to 181 atoms): 41 to 49 s each on 16 vCPUs (AMD EPYC).", "searches for saddles and their ends with a learned potential, and not DFT (181 atoms): 38 s on one shared H100.", "rev-vdW-DF2 relaxation of a held top in our DFT code, with the learned potential PET-MAD choosing the steps (181 atoms): 262 s on 16 vCPUs (AMD EPYC).", "rev-vdW-DF2 force constants of an adsorbate by finite differences in our DFT code, 7 runs (181 atoms): 1,240 to 2,922 s each on 16 vCPUs (AMD EPYC, Intel Xeon)."]}